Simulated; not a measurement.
{"formula": "InTeF", "space_group": "P2_1/m", "property": "spin–orbit splittings at the band edges", "method": {"name": "r²SCAN with spin–orbit coupling", "program": "dft", "known_error": "In our tests on 11 semiconductors with no atom heavier than tellurium, r²SCAN's split-off energies were typically 5% under the measured ones (in Carrier and Wei, arXiv:cond-mat/0403409), while its gaps are usually too narrow, and its spin splittings have had only one test against measurement (Sakano et al., arXiv:1205.3005)."}, "notes": ["The bands, and so the gap, were made self-consistent with spin–orbit coupling, with no atom moved.", "The crystal has an inversion, which with time reversal keeps every level twofold, so no band's spins are split.", "Coordinates of k are in the reciprocal axes of the conventional cell.", "The remaining notes are on the crystal's structure and ground state.", "The gap in r²SCAN+rVV10 is typically 20 to 30% too narrow, by our tests."], "values": {"r²SCAN_gap_without_the_coupling_eV": 1.26, "r²SCAN_gap_with_the_coupling_eV": 1.22, "valence_top_at": "Γ", "conduction_bottom_at": "near k = (0.25, 0, −0.6)", "valence_spin_splitting_meV": 0, "valence_spin_splitting_coefficient_α_eV_Å": 0, "conduction_spin_splitting_meV": 0, "conduction_spin_splitting_coefficient_α_eV_Å": 0}, "structure": {"cell": {"a": 5.853, "b": 4.143, "c": 6.638, "beta": 111.78}, "sites": [["In", "2e", 0.2386, 0.25, 0.4431], ["Te", "2e", 0.6757, 0.25, 0.8186], ["F", "2e", 0.8672, 0.25, 0.3985]], "relaxed_in": "r²SCAN+rVV10", "starting_structure": "a calculated one from the Alexandria database"}, "ground_state": {"method": "r²SCAN+rVV10", "program": "dft", "energy_above_hull_meV_per_atom": 56, "magnetic_order": "none"}, "notes_on_the_results": {"notes": ["Without the coupling, neither edge is a threefold level that lies clear of the other bands, so no split-off energy is given.", "The remaining notes are on the crystal's structure and ground state.", "The crystal's relaxation began in space group P-1 with 6 atoms in the primitive cell, and ended within 0.03 Å of the higher symmetry of space group P2_1/m."]}, "run_times": {"this_property": ["r²SCAN single point, 2 runs (6 atoms): 7 s (60 k-points) and 13 s (280 k-points) on 4 vCPUs (AMD EPYC).", "r²SCAN single point with band energies, 4 runs (6 atoms, 60 k-points): from 7 s (bands at 15 k-points) to 19 s (bands at 225 k-points) on 4 vCPUs (AMD EPYC), summing to 43 s.", "r²SCAN+SOC single point with band energies (6 atoms, 60 k-points, with a search for the band edges over many further k-points): 11 s on 16 vCPUs (AMD EPYC).", "Together these used 7.1 vCPU-minutes."]}}